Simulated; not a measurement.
{"formula": "Pb2(CN2)Br2", "space_group": "C2/m", "property": "band gap", "method": {"name": "HSE06, without phonons or spin–orbit coupling, but for the values that name the coupling", "program": "dft", "known_error": "In our tests on ten halides of Tl or Pb, HSE06 without spin–orbit coupling missed the measured gap by 0.3 eV on average, either way."}, "notes": ["HSE06's band edges were sought on its k-mesh, at points where the ground state's bands lie at or near their edges, and where its own levels pointed to a narrower gap. So a place that symmetry doesn't fix is usually taken from those bands, and is only rough.", "The change that spin–orbit coupling makes to the gap is from HSE06 made self-consistent with it.", "In our tests on five halides of Tl or Pb, HSE06's gap with the coupling was 0.4 to 1.0 eV narrower than the measured one.", "Coordinates of k are in the reciprocal axes of the conventional cell."], "values": {"band_gap_eV": 3.14, "gap_type": "indirect, but nearly direct", "valence_top_at": "zone-boundary point k = (1, 0, −0.5)", "conduction_bottom_at": "near k = (0.85, 0, −0.41)", "least_direct_gap_eV": 3.16, "least_direct_gap_at": "zone-boundary point k = (1, 0, −0.5)", "band_gap_with_spin_orbit_eV": 2.78, "gap_type_with_spin_orbit": "indirect", "least_direct_gap_with_spin_orbit_eV": 2.84}, "structure": {"cell": {"a": 9.891, "b": 4.184, "c": 7.766, "beta": 97.39}, "sites": [["Pb", "4i", 0.3111, 0, 0.2125], ["C", "2a", 0, 0, 0], ["N", "4i", 0.1176, 0, 0.9638], ["Br", "4i", 0.3745, 0, 0.657]], "relaxed_in": "r²SCAN+rVV10", "starting_structure": "a calculated one from the Alexandria database"}, "ground_state": {"method": "r²SCAN+rVV10", "program": "dft", "energy_above_hull_meV_per_atom": 0, "band_gap_eV": 2.67, "band_gap_with_spin_orbit_eV": 2.28, "magnetic_order": "none"}, "notes_on_the_results": {"notes": ["At their nearest, the two edges' k-points lie 0.11 Å⁻¹ apart."]}, "run_times": {"this_property": ["HSE06 single point with band energies, 2 runs (7 atoms): 10 s (30 k-points, bands at 3 k-points) and 12 s (60 k-points, bands at 6 k-points) on 16 vCPUs (Intel Xeon).", "HSE06+SOC single point with band energies (7 atoms, 30 k-points, bands at 3 k-points): 24 s on 16 vCPUs (AMD EPYC).", "Together these used 12 vCPU-minutes."]}}